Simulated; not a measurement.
{"material": "HfO2 with Y on 6.25% of the cation sites and compensating vacancies on 1.56% of the O sites, as a (001) film at +3% biaxial strain", "wanted": "its permittivity, stiffness and piezoelectric constants", "series": ["Fluorite oxides with 2 Y on cation sites and 1 anion vacancy, in a cell of 32 formula units, as a (001) film at +3% strain: the host changes", "HfO2 with 2 X on cation sites and 1 anion vacancy, in a cell of 32 formula units, as a (001) film at +3% strain: the element X changes", "HfO2 with 2 Y on cation sites and 1 anion vacancy, in a cell of 32 formula units, as a (001) film: the strain changes"], "method": "Plane-wave PAW DFT in our DFT code, at 0 K, in a neutral periodic cell of 32 formula units, Hf30Y2O63, with a smooth cutoff centred at 570 eV (510 in HSE06). Structures were searched with the learned potential PET-MAD, and relaxed on the forces of r²SCAN+rVV10. The cations are in one fixed quasi-random arrangement. Vacancies and guest anions are on the lowest sites that a search of each stress-free phase found. The search for the tetragonal phase leans against forms in which Hf and Zr lose their eighth bond, so such a form can lie lower. The film is a bulk cell with no surfaces, whose plane is held at this strain from the same composition's stress-free polar phase (positive is tensile). It can stretch and shear out of that plane. The other phases are clamped to that plane, each in the lowest of the orientations that fit it best. One that wasn't found may last in an orientation that fits less well. Values in r²SCAN, PBEsol and LDA are each relaxed again in that functional, on its own lattice. Gaps are between the last filled and the first empty level on four k-points that include Γ, after a search for lower electronic states, and HSE06's are on the r²SCAN+rVV10 structures. Optical permittivities and Born charges are by perturbation theory, on k-points that our DFT code refines. The ions' harmonic response, the stiffness and the Berry phases are by finite differences on the k-point (¼, ¼, ¼).", "definitions": "Permittivities are relative and at fixed strain, stiffnesses are at fixed field, and piezoelectric constants are the proper ones. All are those of one domain, with no part from moving walls, hopping defects or a change of phase. Axes 1, 2 and 3 are x, y and z, which lie along or near each cell's a, b and c. In the polar phase a is the long axis, and c points along the polarisation as counted from the fluorite structure. The tetragonal phase has a cell like the fluorite's, and its fourfold axis is that of its largest shift, which is usually a. d33f is along the normal of the film, with the plane across it clamped. A mean is a third of the trace. Stiffnesses are the slopes of the stress in the strained state, and C13 is that of σ3. The effective polar frequency is that at which one vibration with all the Born charges' strength would give the ions' part of the permittivity. The shifts are means along axis 3, for a field or a strain along it, and linearity is tested only there. Coordinations are Hoppe's effective ones.", "known_errors": ["Mean errors of r²SCAN+rVV10 against measurements at room temperature, with marks that were set beforehand: monoclinic and polar fluorites' static permittivity, 17% on 4 values (mark 25%); bulk yttria-stabilised zirconia's static permittivity, 21% on 4 values (mark 20%) and 44% on 1 change with doping, which misses; doped tetragonal and cubic films' static permittivity, 41% on 6 values (mark 25%), which misses; yttria-stabilised zirconia's optical permittivity, 9% on 1 value (mark 10%).", "For HfO2 and its alloys alone, the sizes were off by these amounts: static permittivity −31 to +145% (8 values).", "For ZrO2 and its alloys alone, the sizes were off by these amounts: static permittivity −11 to +27% (6 values); optical permittivity +9% (1 value).", "Laboratories differ by up to about half on these permittivities. Stiffnesses, piezoelectric constants, strained films and uncompensated vacancies weren't checked against measurements.", "Against denser k-meshes, in one or two doped cells, the semilocal permittivities, stiffnesses and e33 moved by 0.2% at most, and the shears' e by under 2%, but the one k-point splits tetragonal HfO2's two equal principal values by up to 6%.", "In 16 polar cells VASP, along our DFT code's patterns of shifts, differed on average by 2.9% in the ions' part of ε33, 3.7% in e33 and 0.6% in C33.", "In 3 doped hafnias, the standard deviation between two or three quasi-random arrangements was 0 to 2% in the monoclinic phase's mean static permittivity, 1 to 5% in the polar one's, 18 to 39% in the tetragonal one's and 7 to 43% in e33.", "In 5 doped zirconias, the standard deviation between two or three quasi-random arrangements was 0 to 1% in the monoclinic phase's mean static permittivity, 1 to 10% in the polar one's, 2 to 7% in the tetragonal one's and 3 to 32% in e33."], "doubts": ["Some of these results are doubtful; see the notes after them."], "phases": {"polar orthorhombic (Pca2₁)": {"mean_static_permittivity": {"r²SCAN+rVV10": 25.3, "PBEsol": 27.0, "LDA": 24.7}, "static_permittivity_normal_to_the_film": {"r²SCAN+rVV10": 26.5, "PBEsol": 27.8, "LDA": 24.6}, "static_permittivity_11_22_33": {"r²SCAN+rVV10": [20.3, 29.1, 26.5], "PBEsol": [21.7, 31.6, 27.8], "LDA": [21.0, 28.3, 24.6]}, "mean_optical_permittivity": {"r²SCAN+rVV10": 4.64, "PBEsol": 5.04, "LDA": 5.07}, "e33_C_per_m2": {"r²SCAN+rVV10": -2.55, "PBEsol": -2.51, "LDA": -2.27}, "e31_C_per_m2": {"r²SCAN+rVV10": -4.24, "PBEsol": -4.24, "LDA": -2.96}, "e32_C_per_m2": {"r²SCAN+rVV10": -2.3, "PBEsol": -2.31, "LDA": -1.86}, "e15_C_per_m2": {"r²SCAN+rVV10": -0.81, "PBEsol": -0.84, "LDA": -0.61}, "e24_C_per_m2": {"r²SCAN+rVV10": 0.21, "PBEsol": 0.24, "LDA": 0.38}, "d33f_pm_per_V": {"r²SCAN+rVV10": -8.26, "PBEsol": -8.61, "LDA": -6.85}, "C11_C22_C33_GPa": {"r²SCAN+rVV10": [123, 337, 328], "PBEsol": [119, 320, 314], "LDA": [233, 353, 334]}, "C23_C13_C12_GPa": {"r²SCAN+rVV10": [91, 29, 16], "PBEsol": [89, 31, 16], "LDA": [105, 73, 63]}, "C44_C55_C66_GPa": {"r²SCAN+rVV10": [81, 43, 87], "PBEsol": [76, 37, 82], "LDA": [83, 62, 97]}, "gap_eV": {"r²SCAN+rVV10": 3.86, "PBEsol": 3.48, "LDA": 3.39, "HSE06": 4.99}, "lattice_constants_A": {"r²SCAN+rVV10": [5.402, 5.185, 4.992], "PBEsol": [5.398, 5.184, 4.988], "LDA": [5.35, 5.142, 4.933]}, "no_value": {"r²SCAN": "It relaxed to a structure nearer to the monoclinic phase. It ended 0.09 Å rms from the pure monoclinic phase, with 0 atoms over 0.7 Å from its sites, and 10% of the way to the tetragonal phase."}, "what_explains_them_in_r²SCAN+rVV10": {"angles_deg": [89.7, 90.2, 90.0], "volume_per_cation_site_A3": 34.96, "density_g_per_cm3": 9.708, "by_element": {"Y": {"coordination": 6.3, "bond_A": 2.282, "bader_charge_e": 2.25, "mean_born_charge_e": 3.93, "shift_against_O_pm_per_MV_per_cm": 1.14, "shift_against_O_pm_per_percent_of_strain": -2.41}, "Hf": {"coordination": 6.4, "bond_A": 2.14, "bader_charge_e": 2.73, "mean_born_charge_e": 5.16, "shift_against_O_pm_per_MV_per_cm": 0.97, "shift_against_O_pm_per_percent_of_strain": -1.63}, "O": {"coordination": 3.2, "bond_A": 2.146, "bader_charge_e": -1.37, "mean_born_charge_e": -2.58}}, "mean_stress_in_the_plane_GPa": 11.3, "anions'_mean_polar_shift_A": 0.232, "vacancies'_and_guest_anions'_sites": [{"what": "anion vacancy", "bonded_sites": ["Hf", "Hf", "Y"], "nearest_dopant_A": 2.1}], "effective_polar_frequency_per_cm": 266, "ions'_part_of_the_permittivity_33": {"linear": 21.9, "between fields of ±1 MV/cm": 21.9}, "with_the_ions_clamped": {"e33_C_per_m2": 0.5, "C33_GPa": 412}, "ions'_part_of_e33_C_per_m2": {"linear": -3.05, "between strains of ±0.5%": -3.06}}}, "tetragonal (P4₂/nmc)": {"orientation": "It has its fourfold axis in the film's plane.", "mean_static_permittivity": {"r²SCAN+rVV10": 27.4, "r²SCAN": 26.4, "PBEsol": 30.2, "LDA": 25.9}, "static_permittivity_normal_to_the_film": {"r²SCAN+rVV10": 27.0, "r²SCAN": 27.8, "PBEsol": 28.6, "LDA": 26.3}, "static_permittivity's_principal_values": {"r²SCAN+rVV10": [17.3, 26.7, 38.1], "r²SCAN": [17.4, 27.5, 34.2], "PBEsol": [18.1, 28.4, 44.1], "LDA": [17.8, 26.2, 33.7]}, "mean_optical_permittivity": {"r²SCAN+rVV10": 4.51, "r²SCAN": 4.46, "PBEsol": 4.87, "LDA": 4.92}, "gap_eV": {"r²SCAN+rVV10": 4.97, "r²SCAN": 5.09, "PBEsol": 4.5, "LDA": 4.38, "HSE06": 6.13}, "lattice_constants_A": {"r²SCAN+rVV10": [5.402, 5.185, 5.051], "r²SCAN": [5.419, 5.197, 5.075], "PBEsol": [5.398, 5.184, 5.056], "LDA": [5.35, 5.142, 5.002]}, "share_of_Hf_and_Zr_with_eight_bonds_of_those_that_vacancies_allow": {"r²SCAN+rVV10": 0.08, "r²SCAN": 0.0, "PBEsol": 0.08, "LDA": 0.08}, "what_explains_them_in_r²SCAN+rVV10": {"angles_deg": [91.4, 85.9, 90.0], "volume_per_cation_site_A3": 35.27, "density_g_per_cm3": 9.624, "by_element": {"Y": {"coordination": 7.4, "bond_A": 2.339, "bader_charge_e": 2.27, "mean_born_charge_e": 3.93, "shift_against_O_pm_per_MV_per_cm": 0.87}, "Hf": {"coordination": 6.1, "bond_A": 2.113, "bader_charge_e": 2.72, "mean_born_charge_e": 5.11, "shift_against_O_pm_per_MV_per_cm": 1.0}, "O": {"coordination": 3.1, "bond_A": 2.124, "bader_charge_e": -1.37, "mean_born_charge_e": -2.56}}, "mean_stress_in_the_plane_GPa": 5.8, "anions'_mean_tetragonal_shift_along_a_b_c_A": [0.38, 0.01, 0.01], "vacancies'_and_guest_anions'_sites": [{"what": "anion vacancy", "bonded_sites": ["Hf", "Hf", "Hf", "Hf"], "nearest_dopant_A": 4.2}], "effective_polar_frequency_per_cm": 251, "ions'_part_of_the_permittivity_33": {"linear": 22.5, "between fields of ±1 MV/cm": 22.5}}}, "monoclinic (P2₁/c)": {"orientation": "It has its long axis (when stress-free) in the film's plane and its twofold axis in the film's plane.", "mean_static_permittivity": {"r²SCAN+rVV10": 17.6, "r²SCAN": 18.1, "PBEsol": 18.5, "LDA": 17.6}, "static_permittivity_normal_to_the_film": {"r²SCAN+rVV10": 19.2, "r²SCAN": 19.7, "PBEsol": 20.3, "LDA": 19.4}, "static_permittivity's_principal_values": {"r²SCAN+rVV10": [15.1, 18.3, 19.4], "r²SCAN": [15.6, 18.9, 19.8], "PBEsol": [15.9, 19.2, 20.4], "LDA": [15.1, 18.2, 19.5]}, "mean_optical_permittivity": {"r²SCAN+rVV10": 4.5, "r²SCAN": 4.47, "PBEsol": 4.86, "LDA": 4.89}, "gap_eV": {"r²SCAN+rVV10": 4.0, "r²SCAN": 4.1, "PBEsol": 3.6, "LDA": 3.51, "HSE06": 5.12}, "lattice_constants_A": {"r²SCAN+rVV10": [5.402, 5.185, 5.093], "r²SCAN": [5.419, 5.197, 5.109], "PBEsol": [5.398, 5.184, 5.095], "LDA": [5.35, 5.142, 5.051]}, "what_explains_them_in_r²SCAN+rVV10": {"angles_deg": [90.1, 99.5, 90.0], "volume_per_cation_site_A3": 35.18, "density_g_per_cm3": 9.648, "by_element": {"Y": {"coordination": 6.3, "bond_A": 2.241, "bader_charge_e": 2.23, "mean_born_charge_e": 3.9, "shift_against_O_pm_per_MV_per_cm": 0.56}, "Hf": {"coordination": 6.6, "bond_A": 2.129, "bader_charge_e": 2.72, "mean_born_charge_e": 5.09, "shift_against_O_pm_per_MV_per_cm": 0.59}, "O": {"coordination": 3.4, "bond_A": 2.136, "bader_charge_e": -1.37, "mean_born_charge_e": -2.55}}, "mean_stress_in_the_plane_GPa": 3.8, "vacancies'_and_guest_anions'_sites": [{"what": "anion vacancy", "bonded_sites": ["Hf", "Hf", "Y"], "nearest_dopant_A": 2.1}], "effective_polar_frequency_per_cm": 333, "ions'_part_of_the_permittivity_33": {"linear": 14.7, "between fields of ±1 MV/cm": 14.7}}}}, "changes": {"from": "HfO2 with Y on 6.25% of the cation sites and compensating vacancies on 1.56% of the O sites, as a (001) film at 0% biaxial strain", "the polar phase's static permittivity normal to the film": {"r²SCAN+rVV10": 4.5, "PBEsol": 4.8, "LDA": 2.9, "methods_agree_on_the_sign": "yes"}, "the polar phase's e33, in C/m²": {"r²SCAN+rVV10": -1.21, "PBEsol": -1.25, "LDA": -0.87, "methods_agree_on_the_sign": "yes"}, "the polar phase's d33 with its plane clamped, in pm/V": {"r²SCAN+rVV10": -4.84, "PBEsol": -5.26, "LDA": -3.26, "methods_agree_on_the_sign": "yes"}, "the tetragonal phase's static permittivity normal to the film, with its fourfold axis in the film's plane": {"r²SCAN+rVV10": -21.0, "r²SCAN": -5.3, "PBEsol": -3.5, "LDA": -10.7, "methods_agree_on_the_sign": "yes", "note": "In at least one method the other case's tetragonal cell is far from its pure phase."}}, "r²SCAN+rVV10_structure_of_the_polar_phase": {"cell_A": [[10.804, 0.0, 0.0], [0.0, 10.371, 0.0], [-0.04, 0.044, 9.984]], "fractional_positions": {"Y": "0.9887 0.9952 0.9987; 0.7670 0.4853 0.7439", "Hf": "0.9861 0.9921 0.5004; 0.0191 0.7521 0.7474; 0.0195 0.7540 0.2476; 0.9857 0.4919 0.9994; 0.9827 0.4943 0.4964; 0.0157 0.2575 0.7510; 0.0164 0.2595 0.2495; 0.7705 0.9939 0.7443; 0.7682 0.9989 0.2553; 0.7400 0.7706 0.0226; 0.7345 0.7592 0.5006; 0.7642 0.4942 0.2471; 0.7339 0.2552 0.9995; 0.7329 0.2554 0.4968; 0.4838 0.9912 0.9989; 0.4809 0.9959 0.4973; 0.4982 0.7629 0.7437; 0.5136 0.7557 0.2508; 0.4858 0.4912 0.0043; 0.4871 0.4886 0.5052; 0.5155 0.2530 0.7504; 0.5154 0.2562 0.2486; 0.2600 0.9940 0.7500; 0.2650 0.9937 0.2473; 0.2354 0.7545 0.9984; 0.2338 0.7563 0.4983; 0.2672 0.4887 0.7502; 0.2677 0.4929 0.2524; 0.2331 0.2598 0.0039; 0.2320 0.2560 0.4999", "O": "0.8464 0.8533 0.8757; 0.8938 0.8603 0.6291; 0.8565 0.8655 0.3829; 0.8822 0.8523 0.1357; 0.9333 0.5965 0.8270; 0.8272 0.6003 0.5641; 0.9332 0.5923 0.3170; 0.8138 0.5922 0.0643; 0.8687 0.3465 0.8802; 0.8925 0.3570 0.6222; 0.8547 0.3632 0.3762; 0.8915 0.3665 0.1300; 0.9288 0.0925 0.8076; 0.8152 0.0894 0.5661; 0.9332 0.0959 0.3240; 0.8141 0.0990 0.0826; 0.6019 0.8542 0.8869; 0.6374 0.8851 0.6341; 0.6028 0.8841 0.3831; 0.6383 0.8988 0.1341; 0.5831 0.6427 0.6011; 0.6829 0.6586 0.3257; 0.5752 0.6527 0.0784; 0.6074 0.3856 0.8779; 0.6336 0.3768 0.6209; 0.6077 0.3912 0.3736; 0.6408 0.3869 0.1263; 0.6784 0.1474 0.8284; 0.5674 0.1504 0.5756; 0.6775 0.1561 0.3257; 0.5640 0.1564 0.0734; 0.3556 0.8600 0.8724; 0.3849 0.8615 0.6205; 0.3551 0.8606 0.3726; 0.3934 0.8587 0.1232; 0.4435 0.5950 0.8314; 0.3271 0.5987 0.5814; 0.4339 0.5961 0.3328; 0.3235 0.5945 0.0791; 0.3604 0.3602 0.8786; 0.3905 0.3593 0.6292; 0.3594 0.3617 0.3805; 0.3892 0.3594 0.1296; 0.4321 0.0871 0.8214; 0.3167 0.0948 0.5751; 0.4306 0.0938 0.3235; 0.3189 0.0911 0.0716; 0.1144 0.8796 0.8696; 0.1410 0.8904 0.6215; 0.1063 0.8879 0.3748; 0.1464 0.8830 0.1284; 0.1868 0.6500 0.8246; 0.0735 0.6538 0.5735; 0.1823 0.6536 0.3260; 0.0691 0.6568 0.0724; 0.1126 0.3901 0.8776; 0.1427 0.3896 0.6279; 0.1088 0.3887 0.3777; 0.1427 0.3981 0.1281; 0.1791 0.1536 0.8295; 0.0687 0.1564 0.5738; 0.1830 0.1558 0.3248; 0.0734 0.1705 0.0790"}}, "notes_on_the_results": {"doubts": ["The polar phase's softest strain has a modulus of 37 GPa in r²SCAN+rVV10, 32 GPa in PBEsol and 56 GPa in LDA, so the constants d that involve it are uncertain.", "In every method the tetragonal cell has distorted with the cell's own period, and only 0 to 8% of the Hf and Zr that could have eight bonds keep them. That can halve its permittivity."]}, "run_times": ["one phase's search with PET-MAD, and its r²SCAN+rVV10 relaxations in our DFT code, 3 runs (95 atoms): 756 to 1,658 s each on 4 vCPUs (AMD EPYC).", "one phase's search with PET-MAD, and its r²SCAN+rVV10 relaxations in our DFT code, 3 runs (95 atoms): 1,033 to 1,772 s each on 8 vCPUs (AMD EPYC).", "one phase's r²SCAN+rVV10 relaxations in our DFT code as a clamped film, with starts and steps from PET-MAD, 3 runs (95 atoms): 257 to 620 s each on 8 vCPUs (Intel Xeon).", "r²SCAN+rVV10 relaxations and responses to fields and strains, for 3 phases, in our DFT code (95 atoms): 5,156 s on 16 vCPUs (Intel Xeon 6975P-C).", "the phases relaxed again in r²SCAN, in our DFT code, with steps from PET-MAD (95 atoms): 581 s on 8 vCPUs (Intel Xeon).", "r²SCAN relaxations and responses to fields and strains, for 2 phases, in our DFT code (95 atoms): 1,548 s on 16 vCPUs (Intel Xeon).", "the phases relaxed again in PBEsol, in our DFT code, with steps from PET-MAD (95 atoms): 148 s on 8 vCPUs (AMD EPYC).", "PBEsol relaxations and responses to fields and strains, for 3 phases, in our DFT code (95 atoms): 1,339 s on 16 vCPUs (AMD EPYC).", "the phases relaxed again in LDA, in our DFT code, with steps from PET-MAD (95 atoms): 237 s on 8 vCPUs (Intel Xeon).", "LDA relaxations and responses to fields and strains, for 3 phases, in our DFT code (95 atoms): 4,412 s on 16 vCPUs (Intel Xeon).", "HSE06 single points in our DFT code, with a search for lower electronic states (95 atoms): 1,246 s on 16 vCPUs (AMD EPYC)."]}